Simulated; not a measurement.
{"formula": "BiInS3", "space_group": "Pnma", "property": "Seebeck coefficient against doping and temperature", "of": {"carriers": "electrons"}, "method": {"name": "Boltzmann equation at a constant relaxation time, on r²SCAN's bands with spin–orbit coupling and without rVV10", "program": "The DFT code and BoltzTraP2 26.3.1", "known_error": "In our only tests with gaps over 1 eV in r²SCAN, on three oxides and TiCoSb, whose gaps reach 2.2 eV, it fell short of all 14 measured coefficients, typically by a third. Our checks add no k-points between the lines that a note describes, so a value can occasionally be off by several times what they show, above all where many bands cross near an edge, as in a supercell."}, "notes": ["Each mass is that of one parabolic band with as many electrons and the same conductivity or Seebeck coefficient.", "The values without an axis are for grains of all orientations side by side.", "While one sign of carrier conducts, the coefficient depends on how the relaxation time changes with energy, and not on its length. The second set of values has scattering in proportion to the density of states, which in doped crystals missed measurements by more, nearly always falling short, and sometimes had the wrong sign.", "The highest power factor is sought among the dopings of 10¹⁷ to 10²¹ per cm³ that give the coefficient the carriers' own sign, and leave the Fermi level within 0.5 eV of the gap.", "Doping only moves the Fermi level in the static crystal's bands, which is crude at 10²¹ per cm³. Phonon drag and polarons are left out, and whether the crystal can be so doped or so heated isn't calculated.", "The remaining notes are on the crystal's structure and ground state.", "Without spin–orbit coupling, the gap in r²SCAN+rVV10 of a compound of Pb, Bi or Po can be far wider than the real one, as it is in PbTe and Bi₂Te₃.", "With spin–orbit coupling a gap in r²SCAN+rVV10 is usually too narrow, so it needn't be nearer the real one than the gap without."], "caution": "The crystal's structure or ground state is in some doubt; see the notes after the results.", "structure": {"cell": {"a": 9.333, "b": 3.903, "c": 13.11}, "sites": [["Bi", "4c", 0.0166, 0.25, 0.155], ["In", "4c", 0.1571, 0.25, 0.5428], ["S", "4c", 0.1605, 0.25, 0.9776], ["S", "4c", 0.3053, 0.25, 0.7095], ["S", "4c", 0.4965, 0.25, 0.1153]], "relaxed_in": "r²SCAN+rVV10", "starting_structure": "a calculated one from the Alexandria database"}, "values": {"net_doping_per_cm3": [1e+18, 1e+19, 1e+20, 1e+21], "seebeck_coefficient_microvolt_per_K": {"300 K": [-429, -237, -85, -20], "600 K": [-524, -328, -149, -42], "900 K": [-581, -384, -197, -65]}, "seebeck_coefficient_with_scattering_by_density_of_states_microvolt_per_K": {"300 K": [-376, -186, -43, -2], "600 K": [-463, -267, -91, 4], "900 K": [-516, -319, -133, -1]}, "seebeck_coefficient_by_axis_microvolt_per_K": {"a": {"300 K": [-441, -249, -98, 4], "600 K": [-543, -347, -167, -25], "900 K": [-597, -400, -210, -57]}, "b": {"300 K": [-430, -238, -86, -22], "600 K": [-527, -331, -153, -44], "900 K": [-586, -390, -203, -67]}, "c": {"300 K": [-419, -227, -73, -42], "600 K": [-502, -306, -122, -58], "900 K": [-552, -356, -167, -69]}}, "conductivity_over_relaxation_time_1e18_per_ohm_m_s": {"300 K": [0.049, 0.48, 4.2, 21], "600 K": [0.042, 0.41, 3.7, 21], "900 K": [0.035, 0.35, 3.2, 19]}, "conductivity_over_relaxation_time_by_axis_1e18_per_ohm_m_s": {"a": {"300 K": [0.023, 0.23, 2.2, 12], "600 K": [0.022, 0.22, 2.2, 13], "900 K": [0.02, 0.2, 2.0, 12]}, "b": {"300 K": [0.082, 0.81, 7.1, 42], "600 K": [0.072, 0.71, 6.5, 40], "900 K": [0.062, 0.62, 5.7, 37]}, "c": {"300 K": [0.042, 0.41, 3.1, 9.6], "600 K": [0.032, 0.31, 2.5, 9.2], "900 K": [0.024, 0.23, 2.0, 8.7]}}, "undoped_seebeck_coefficient_microvolt_per_K": {"900 K": -440}, "undoped_seebeck_coefficient_with_scattering_by_density_of_states_microvolt_per_K": {"900 K": -779}, "undoped_seebeck_coefficient_by_axis_microvolt_per_K": {"a": {"900 K": -381}, "b": {"900 K": -561}, "c": {"900 K": -232}}, "undoped_conductivity_over_relaxation_time_1e18_per_ohm_m_s": {"900 K": 0.0015}, "undoped_conductivity_over_relaxation_time_by_axis_1e18_per_ohm_m_s": {"a": {"900 K": 0.0009}, "b": {"900 K": 0.0024}, "c": {"900 K": 0.0012}}, "undoped_carriers_of_each_sign_per_cm3": {"900 K": 3.3e+16}, "fermi_level_above_the_conduction_band_bottom_eV": {"300 K": [-0.06, 0.0, 0.11, 0.41], "600 K": [-0.19, -0.07, 0.09, 0.39], "900 K": [-0.34, -0.16, 0.04, 0.37]}, "conductivity_mass_in_electron_masses": {"300 K": [0.58, 0.59, 0.68, 1.3], "600 K": [0.67, 0.68, 0.76, 1.4], "900 K": [0.8, 0.8, 0.87, 1.5]}, "seebeck_mass_in_electron_masses": {"300 K": [0.6, 0.61, 0.64, 0.66], "600 K": [0.63, 0.63, 0.65, 0.71], "900 K": [0.66, 0.66, 0.67, 0.74]}, "highest_power_factor_over_relaxation_time_1e10_W_per_m_K2_s": {"300 K": 3.4, "600 K": 8.2, "900 K": 13}, "doping_at_that_power_factor_per_cm3": {"300 K": 4e+19, "600 K": 1e+20, "900 K": 2e+20}, "seebeck_coefficient_at_that_power_factor_microvolt_per_K": {"300 K": -136, "600 K": -152, "900 K": -159}, "gap_of_these_bands_eV": 1.44}, "ground_state": {"method": "r²SCAN+rVV10", "program": "dft", "energy_above_hull_meV_per_atom": 0, "magnetic_order": "none"}, "notes_on_the_results": {"notes": ["The bands have a gap of 1.44 eV, against a gap of 1.76 eV without spin–orbit coupling.", "The sums count the calculated bands' states within 1.2 eV of the band edges, with BoltzTraP2's limit on the Fermi function's argument (fd._FD_XMAX) set to 60. For the second set, our script finds the mean squared velocity at each energy in bins of 0.005 meV, on up to eight randomly shifted k-meshes.", "BoltzTraP2 interpolated the bands from 918 k-points that symmetry leaves distinct, and misses further points near the edges by about 1 meV. The crystal's lattice planes lie up to 13.1 Å apart, so each k-point near a band edge was put on a line of 16 across the zone, at right angles to those planes. As a check, the sums were repeated with lines of half as many, and with a Fourier series that is smoother from one line to the next, each time with other random shifts. That changes the given tables of Seebeck coefficients and conductivities by 3% or less, with a coefficient's size taken as at least 86 μV/K and at most 500.", "The undoped values hang on the gap, and the coefficient above all on the assumption that electrons and holes have the same relaxation time. At 900 K they hold only for a perfect crystal, since a real one's defects can outnumber so few carriers. At 300 and 600 K so few carriers cross the gap that they aren't given.", "The remaining notes are on the crystal's structure and ground state.", "Learned potentials relaxed some other structures of this formula and put them higher, and DFT didn't calculate them, so one may still be lower."]}, "run_times": {"this_property": ["r²SCAN single point, 2 runs (20 atoms): 10 s (20 k-points) and 20 s (84 k-points) on 4 vCPUs (AMD EPYC).", "r²SCAN single point with band energies, 2 runs (20 atoms, 20 k-points): 10 s (bands at 32 k-points) and 13 s (bands at 67 k-points) on 16 vCPUs (AMD EPYC).", "r²SCAN single point with band energies, 2 runs (20 atoms, 20 k-points): 15 s (bands at 10 k-points) and 16 s (bands at 17 k-points) on 4 vCPUs (AMD EPYC).", "r²SCAN+SOC single point with band energies, 7 runs (20 atoms, 20 k-points): from 25 s (bands at 24 k-points) to 4.5 min (bands at 173 k-points) on 16 vCPUs, summing to 15 min.", "BoltzTraP2, band interpolation and Boltzmann transport, 3 runs (20 atoms, 20 bands): from 12 s (481 irreducible k-points) to 20 s (918 irreducible k-points) on 4 vCPUs (AMD EPYC), summing to 51 s.", "Together these used 4.3 vCPU-hours."]}}